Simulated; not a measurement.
{"material": "AlN with Ca on 16.7% of the cation sites and V on 8.33% of the cation sites, stress-free", "series": ["AlN with 8 X on cation sites and 4 V on cation sites, in a cell of 48 formula units, stress-free: the element X changes", "AlN with 8 Ca on cation sites and 4 X on cation sites, in a cell of 48 formula units, stress-free: the element X changes", "AlN with 2n Ca on cation sites and n V on cation sites, in a cell of 48 formula units, stress-free: the number n changes"], "method": "Plane-wave PAW DFT in our DFT code, with static nuclei, in a neutral periodic cell of 48 formula units, Al36Ca8V4N48. Structures were searched with the learned potential PET-MAD, which also proposed the steps, and relaxed on r²SCAN+rVV10's forces at the k-point (¼, ¼, ¼). Values in r²SCAN, PBEsol and LDA are each relaxed again in that functional, on its own lattice, and HSE06's are single points on the r²SCAN+rVV10 structures. Energies, gaps and charges are taken on four k-points that include Γ, after a search for lower electronic states, which also tries spin in the main method, and in the others if the gap is narrow. A gap is between the last filled and the first empty level there, a defect's included. The smooth cutoff is centred at 570 eV, or 510 eV in HSE06. The cell's size and c/a are free, and it keeps its hexagonal shape. The cations are in one fixed quasi-random arrangement. Coordinations are Hoppe's effective ones, with their weighted bond lengths. The dopants' and vacancies' sites aren't searched again in the reversed state, so it can differ in energy. Uniform reversal is a climbing elastic band on which the columns of atoms along c are held in step. The atoms are otherwise free. A barrier is its top over the starting state. That top wasn't tested for a second unstable direction, so a lower way may lie beside it. The polarisation is half the charge that a reversal moves along c, by Berry phases. Those phases, and the images' and the reversed state's energies, are at (¼, ¼, ¼). The steepest slope is the field along c at which the band's own path would run downhill throughout. Nothing is relaxed in a field, so it only estimates the intrinsic coercive field. Real films switch by nuclei and moving walls, at lower fields. The free path holds no atoms, and its barrier depends on the cell's size. It was searched with PET-MAD, on which its way between the saddles rests. The other methods have only the saddle that is highest in the main one.", "known_errors": ["The checks against measurements give mean differences, for r²SCAN+rVV10 unless another method is named. Our marks were set beforehand. A value's is in brackets, and changes between compositions or stresses have to be within 50% of their size, with 80% going the right way.", "The polarisation, against the remanent one of AlScN, AlBN, AlYN, AlGdN, GaScN and ZnMgO films: 7% off on 15 values (mark 10%); the changes are 37% off; 6 of 6 go the right way. This met our marks.", "The steepest slope of a uniform reversal's energy against its polarisation, in stress-free cells, against alloy films' coercive fields: 4.0 times as large on 9 values (mark 50%). This missed our marks. In clamped AlScN it's 6 times. Films switch by nuclei and moving walls.", "That slope's relative changes, against those of coercive fields: the changes are 39% off; 12 of 14 go the right way. This met our marks.", "Barriers have no measured values. Other dopants weren't checked, nor the effects of vacancies.", "VASP's r²SCAN+rVV10 differs by 1% on 6 barriers (of 228 meV per formula unit on average).", "In undoped crystals, on 24 barriers (of 409 meV per formula unit on average), the differences from the RPA are 3% for r²SCAN+rVV10, 4% for r²SCAN, 8% for PBEsol, 4% for LDA and 2% for HSE06.", "The free path is searched twice, the second time harder, and the lower sound one is kept. ", "Our DFT code warns that the Berry phases' mesh is coarse, but 2×2×4 k-points changed 7 polarisations by 0.2% at most.", "Another quasi-random arrangement of the dopants changed 12 uniform barriers by 4% on average, and 19 meV per formula unit at most."], "starting_state": {"r²SCAN+rVV10": {"a_A": 3.218, "c_A": 5.097, "c_over_a": 1.584, "mean_u": 0.3841, "least_and_most_buckling_of_a_column_A": [0.19, 0.79], "volume_per_cation_site_A3": 22.85, "by_element": {"Al": {"coordination": 3.9, "bond_A": 1.9, "bader_charge_e": 2.49}, "Ca": {"coordination": 4.0, "bond_A": 2.246, "bader_charge_e": 1.43}, "V": {"coordination": 3.7, "bond_A": 1.82, "bader_charge_e": 1.97}, "N": {"coordination": 3.5, "bond_A": 1.901, "bader_charge_e": -2.27}}}, "gap_eV": {"r²SCAN+rVV10": 0.78, "HSE06": 1.71}}, "uniform_reversal": {"by the layered hexagonal structure": {"motion": "Each buckled layer flattens, and buckles the other way.", "barrier_meV_per_formula_unit": {"r²SCAN+rVV10": 228.6, "r²SCAN": 239.8, "PBEsol": 181.8, "LDA": 173.7, "HSE06": 238.8}, "polarisation_uC_per_cm2": {"r²SCAN+rVV10": 126.5, "r²SCAN": 126.3, "PBEsol": 125.3, "LDA": 127.1}, "steepest_slope_as_a_field_there_and_back_MV_per_cm": {"r²SCAN+rVV10": [27.5, 26.6], "r²SCAN": [28.8, 28.0], "PBEsol": [22.7, 22.0], "LDA": [22.2, 21.6]}, "reversed_state's_energy_meV_per_formula_unit": {"r²SCAN+rVV10": 19.3, "r²SCAN": 19.0, "PBEsol": 18.0, "LDA": 18.5}, "r²SCAN+rVV10": {"anions'_mean_travel_against_the_cations_A": 1.184, "effective_charge_of_an_anion_over_that_travel_e": -3.05, "images": {"charge_switched_uC_per_cm2": [0.0, 6.1, 15.9, 30.8, 53.0, 85.3, 131.0, 171.5, 202.1, 223.2, 237.4, 246.9, 253.0], "energy_meV_per_formula_unit": [0.0, 12.2, 48.7, 105.4, 168.0, 214.3, 228.0, 214.6, 173.0, 118.0, 67.1, 31.9, 19.3], "largest_force_left_eV_per_A": 0.08}}, "top": {"r²SCAN+rVV10": {"a_A": 3.407, "c_A": 4.289, "c_over_a": 1.259, "mean_u": 0.5045, "least_and_most_buckling_of_a_column_A": [-0.03, 0.0], "volume_per_cation_site_A3": 21.56, "by_element": {"Al": {"coordination": 4.4, "bond_A": 1.963, "bader_charge_e": 2.5}, "Ca": {"coordination": 4.9, "bond_A": 2.221, "bader_charge_e": 1.39}, "V": {"coordination": 4.0, "bond_A": 1.886, "bader_charge_e": 1.98}, "N": {"coordination": 4.1, "bond_A": 1.971, "bader_charge_e": -2.27}}}, "gap_eV": {"r²SCAN+rVV10": 0.24, "HSE06": 0.95}}}}, "lowest_free_path_found": {"search": "PET-MAD relaxed 10 paths, towards 1 reversed state. The one that was kept, by its r²SCAN+rVV10 top, began as the route by the layered hexagonal structure, taken by single columns. It has 19 high summits in PET-MAD, of which r²SCAN+rVV10 refined 1.", "barrier_meV_per_formula_unit": {"r²SCAN+rVV10": 74.0, "r²SCAN": 71.5, "PBEsol": 69.8, "LDA": 72.1, "HSE06": 71.7}, "r²SCAN+rVV10": {"barrier_eV_per_cell": 3.55, "barrier_over_the_lowest_uniform_one": 0.32, "columns_at_the_top": {"under a fifth of the way": 13, "on their way": 1, "over four fifths of the way": 10}}, "top": {"r²SCAN+rVV10": {"a_A": 3.234, "c_A": 5.12, "c_over_a": 1.583, "mean_u": 0.4821, "least_and_most_buckling_of_a_column_A": [-0.77, 0.8], "volume_per_cation_site_A3": 23.18, "by_element": {"Al": {"coordination": 3.8, "bond_A": 1.896, "bader_charge_e": 2.49}, "Ca": {"coordination": 4.1, "bond_A": 2.248, "bader_charge_e": 1.43}, "V": {"coordination": 3.9, "bond_A": 1.824, "bader_charge_e": 1.98}, "N": {"coordination": 3.4, "bond_A": 1.899, "bader_charge_e": -2.27}}}, "gap_eV": {"r²SCAN+rVV10": 0.8, "HSE06": 1.7}}}, "changes": {"from": "AlN, stress-free", "the barrier to uniform reversal by the layered hexagonal structure, in meV per formula unit": {"r²SCAN+rVV10": 2.4, "r²SCAN": 5.0, "PBEsol": -12.7, "LDA": -20.4, "HSE06": 15.2, "methods_agree_on_the_sign": "no"}, "the barrier on the lowest free path found, in meV per formula unit": {"r²SCAN+rVV10": -21.0, "r²SCAN": -19.9, "PBEsol": -22.7, "LDA": -23.9, "HSE06": -20.3, "methods_agree_on_the_sign": "yes"}, "the polarisation that reverses by the layered hexagonal structure, in μC/cm²": {"r²SCAN+rVV10": -8.5, "r²SCAN": -8.4, "PBEsol": -8.5, "LDA": -8.9, "methods_agree_on_the_sign": "yes"}}, "r²SCAN+rVV10_structure_at_the_top_by_the_layered_hexagonal_structure": {"cell_A": [[10.221, 0.0, 0.0], [0.0, 11.802, 0.0], [0.0, 0.0, 8.579]], "fractional_positions": {"Al": "0.9957 0.0061 0.9692; 0.1549 0.2577 0.9633; 0.0017 0.1627 0.2239; 0.1556 0.4150 0.2249; 0.9973 0.9986 0.4700; 0.1563 0.2531 0.4738; 0.9971 0.1672 0.7148; 0.1481 0.4178 0.7162; 0.9934 0.4977 0.9731; 0.9962 0.6606 0.2189; 0.1666 0.9275 0.2106; 0.9923 0.4995 0.4671; 0.1596 0.7521 0.4716; 0.9922 0.6590 0.7215; 0.1563 0.9283 0.7272; 0.3284 0.1772 0.2118; 0.5052 0.4198 0.2226; 0.5091 0.2458 0.4615; 0.3280 0.5043 0.9772; 0.5044 0.7384 0.9595; 0.5017 0.9163 0.2197; 0.5050 0.7485 0.4812; 0.5099 0.9133 0.7179; 0.8405 0.2493 0.9679; 0.6747 0.1567 0.2172; 0.6730 0.9931 0.4688; 0.8339 0.2436 0.4713; 0.6789 0.1561 0.7184; 0.8372 0.4142 0.7183; 0.6726 0.5096 0.9504; 0.8345 0.7479 0.9637; 0.8402 0.9149 0.2242; 0.6769 0.5024 0.4921; 0.8376 0.7512 0.4760; 0.6744 0.6706 0.7160; 0.8396 0.9148 0.7159", "Ca": "0.1566 0.7518 0.9722; 0.3409 0.0070 0.9684; 0.5117 0.2583 0.9740; 0.3335 0.0041 0.4687; 0.4969 0.4149 0.7199; 0.3320 0.4890 0.4720; 0.6755 0.9893 0.9701; 0.8241 0.4107 0.2215", "V": "0.3373 0.1726 0.7203; 0.3324 0.6681 0.2258; 0.3254 0.6688 0.7175; 0.6667 0.6710 0.2262", "N": "0.0037 0.0003 0.2251; 0.1621 0.2525 0.2202; 0.0028 0.1616 0.4741; 0.1396 0.4097 0.4716; 0.9919 0.0048 0.7185; 0.1565 0.2573 0.7205; 0.9998 0.1698 0.9687; 0.1626 0.4223 0.9734; 0.0106 0.5069 0.2219; 0.1733 0.7483 0.2332; 0.9986 0.6651 0.4730; 0.1456 0.9068 0.4846; 0.9955 0.5011 0.7231; 0.1688 0.7423 0.7113; 0.9752 0.6532 0.9722; 0.1501 0.9321 0.9589; 0.3339 0.0087 0.2211; 0.5013 0.2466 0.2333; 0.3277 0.2008 0.4846; 0.5324 0.4102 0.4512; 0.3381 0.0173 0.7190; 0.5027 0.2205 0.7068; 0.3145 0.1921 0.9523; 0.5028 0.4478 0.9960; 0.3233 0.5123 0.2187; 0.4976 0.7447 0.2278; 0.3343 0.6837 0.4710; 0.5188 0.9020 0.4784; 0.3022 0.5209 0.7357; 0.4993 0.7382 0.7183; 0.3482 0.6615 0.9779; 0.4996 0.8878 0.9660; 0.6679 0.9917 0.2383; 0.8373 0.2266 0.2321; 0.6698 0.1592 0.4749; 0.8325 0.4177 0.4876; 0.6762 0.9910 0.7046; 0.8361 0.2488 0.7101; 0.6925 0.1696 0.9674; 0.8304 0.4141 0.9561; 0.6519 0.5289 0.2230; 0.8318 0.7422 0.2297; 0.6695 0.6689 0.4742; 0.8397 0.9113 0.4635; 0.6842 0.5139 0.7235; 0.8354 0.7513 0.7157; 0.6709 0.6715 0.9732; 0.8611 0.8996 0.9816"}}, "run_times": ["one route's r²SCAN+rVV10 relaxations and elastic bands in our DFT code, with starts and steps from PET-MAD (96 atoms): 816 s on 8 vCPUs (AMD EPYC).", "a search for paths with PET-MAD, and its r²SCAN+rVV10 saddles in our DFT code, 2 runs (96 atoms): 3,557 to 4,092 s each on 16 vCPUs (AMD EPYC, Intel Xeon).", "r²SCAN+rVV10 single points in our DFT code, with a search for lower electronic states and Bader charges (96 atoms): 1,425 s on 8 vCPUs (AMD EPYC).", "the phases, bands and saddle relaxed again in r²SCAN, in our DFT code, with steps from PET-MAD (96 atoms): 983 s on 8 vCPUs (Intel Xeon).", "r²SCAN single points in our DFT code, with a search for lower electronic states (96 atoms): 2,135 s on 8 vCPUs (Intel Xeon).", "the phases, bands and saddle relaxed again in PBEsol, in our DFT code, with steps from PET-MAD (96 atoms): 758 s on 8 vCPUs (Intel Xeon).", "PBEsol single points in our DFT code, with a search for lower electronic states (96 atoms): 722 s on 8 vCPUs (AMD EPYC).", "the phases, bands and saddle relaxed again in LDA, in our DFT code, with steps from PET-MAD (96 atoms): 1,197 s on 8 vCPUs (Intel Xeon).", "LDA single points in our DFT code, with a search for lower electronic states (96 atoms): 1,042 s on 8 vCPUs (Intel Xeon).", "HSE06 single points in our DFT code, with a search for lower electronic states (96 atoms): 5,437 s on 16 vCPUs (AMD EPYC).", "r²SCAN+rVV10 single points in our DFT code, with a search for lower electronic states and Berry phases (96 atoms): 658 s on 8 vCPUs (AMD EPYC).", "r²SCAN single points in our DFT code, with a search for lower electronic states and Berry phases (96 atoms): 614 s on 8 vCPUs (AMD EPYC).", "PBEsol single points in our DFT code, with a search for lower electronic states and Berry phases (96 atoms): 553 s on 8 vCPUs (AMD EPYC).", "LDA single points in our DFT code, with a search for lower electronic states and Berry phases (96 atoms): 731 s on 8 vCPUs (Intel Xeon)."]}